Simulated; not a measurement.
{"formula": "Cu4FeGe2S7", "space_group": "C2", "property": "magnetic ground state among collinear orders", "method": {"name": "r²SCAN", "program": "dft", "known_error": "On insulators without a U in our tests, it told rightly whether a magnet has a net moment or is an antiferromagnet in 124 of 135, missed measured ordered moments by 0.4 μB on average, and gave an order to 9 of 22 that really have none."}, "notes": ["The moments are spins alone, and a site's is that within a sphere whose radius is about 0.4 of its atom's shortest bond.", "A label such as S2 counts that element's sites, in the structure's order."], "caution": "Some of these results are doubtful; see the notes after them.", "structure": {"cell": {"a": 11.71, "b": 5.314, "c": 8.343, "beta": 98.54}, "sites": [["Cu", "4c", 0.1424, 0, 0.4332], ["Cu", "4c", 0.2118, 0.5035, 0.1427], ["Fe", "2a", 0, 0.0108, 0], ["Ge", "4c", 0.0753, 0.5198, 0.7167], ["S", "2b", 0, 0.262, 0.5], ["S", "4c", 0.0705, 0.7559, 0.2168], ["S", "4c", 0.1444, 0.2597, 0.9228], ["S", "4c", 0.2171, 0.7514, 0.6445]], "relaxed_in": "r²SCAN", "starting_structure": "a calculated one from the Open Quantum Materials Database"}, "values": {"magnetic_order": "antiferromagnetic", "kind_of_order_is_decided_in_this_method": true, "net_moment_μB_per_formula_unit": 0.0, "site_moments_μB": {"Fe": [3.2, -3.2], "S2": [0.04, -0.04], "S3": [0.04, -0.04]}, "list_of_orders": [{"order": "the ground state's order (spins opposed in all of the Fe–Fe pairs at 5.31 Å, half at 6.43 Å and none at 8.34 Å)", "energy_meV_per_magnetic_atom": -6.4}, {"order": "spins opposed in all of the Fe–Fe pairs at 5.31 Å, half at 6.43 Å and all at 8.34 Å", "energy_meV_per_magnetic_atom": -5.9}, {"order": "spins opposed in none of the Fe–Fe pairs at 5.31 Å, all at 6.43 Å and all at 8.34 Å", "energy_meV_per_magnetic_atom": -3.9}, {"order": "spins opposed in none of the Fe–Fe pairs at 5.31 Å, none at 6.43 Å and all at 8.34 Å", "energy_meV_per_magnetic_atom": -2.5}, {"order": "parallel spins", "energy_meV_per_magnetic_atom": 0}]}, "ground_state": {"method": "r²SCAN", "program": "dft", "energy_above_hull_meV_per_atom": 0}, "notes_on_the_results": {"notes": ["By their coarse meshes of k-points, the list's energies can be several meV off.", "Spins are opposed in all of the Fe–Fe pairs at 5.31 Å and in half at 6.43 Å. The spins form alternating (110) layers, 4.8 Å apart.", "This is the lowest state found from seven collinear starts. The list's distances and energies, per Fe, are from rougher runs with fewer k-points, on the structure relaxed from parallel spins. With the full k-points, and relaxed only where that promised a gain, this state lies 6.4 meV per Fe below parallel spins. The list leaves out further states, from −2.1 up.", "Without a U, the gap in r²SCAN of a compound with moments on an open d shell can be several times too narrow."]}}